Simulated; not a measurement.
{"formula": "RbTlPaBr6", "space_group": "P-31c", "property": "refractive index and optical absorption", "method": {"name": "r²SCAN+rVV10 by independent particles, moved to HSE06's gap, without excitons, local fields, phonons or spin–orbit coupling", "program": "dft", "known_error": "We have no test on magnets, and in our tests on 54 other crystals with direct gaps over 1.2 eV, it missed the refractive index measured below the gap by 3% on average."}, "notes": ["Spin–orbit coupling, which is left out, splits a partly filled f shell, and may change the gap and this spectrum markedly.", "The onsets share the error of HSE06's gap. We have no test on such magnets, and in our tests on four magnetic dioxides of actinides HSE06 missed the measured gap by 0.3 eV on average.", "The remaining notes are on the crystal's structure and ground state.", "Few compounds of Pa have been made, so a missing competing phase is likelier than usual.", "A partly filled 5f shell has several states in r²SCAN, and a calculation can end in one that is up to 0.1 eV per atom above the lowest, with another gap and another ranking of the magnetic orders.", "r²SCAN puts the filled 5f levels of protactinium too high and the empty ones too low, so the real gap may be much wider than r²SCAN's, as it was by 1.5 to 2 eV in our tests of three dioxides.", "With spin–orbit coupling a gap in r²SCAN+rVV10 is usually too narrow, so it needn't be nearer the real one than the gap without.", "r²SCAN+rVV10 can choose the wrong magnetic order, or give one to a crystal that really has none."], "caution": "Some of these results are doubtful; see the notes after them.", "structure": {"cell": {"a": 8.222, "c": 12.257}, "sites": [["Rb", "2c", "1/3", "2/3", 0.25], ["Tl", "2b", 0, 0, 0], ["Pa", "2d", "2/3", "1/3", 0.25], ["Br", "12i", 0.0557, 0.3837, 0.6195]], "relaxed_in": "r²SCAN+rVV10", "starting_structure": "a calculated one from the Alexandria database"}, "values": {"refractive_index_at_long_wavelengths": 1.75, "electronic_permittivity": 3.07, "refractive_index_at_589_nm": 1.78, "refractive_index_at_589_nm_by_polarisation": {"across c": 1.79, "along c": 1.76}, "birefringence_at_long_wavelengths": 0.033, "birefringence_at_589_nm": 0.035, "abbe_number": 34, "onset_of_direct_absorption_at_1_per_μm_eV": 4.57, "onset_above_band_gap_eV": 1.29, "onset_of_direct_absorption_at_10_per_μm_eV": 5.71, "direct_absorption_at_589_nm_per_μm": 0, "efficiency_of_an_ideal_solar_cell_0.5_μm_thick_by_direct_absorption_percent": 0.1}, "ground_state": {"method": "r²SCAN+rVV10", "program": "dft", "energy_above_hull_meV_per_atom": 53, "magnetic_order": "ferromagnetic", "kind_of_order_is_decided_in_this_method": false}, "notes_on_the_results": {"notes": ["Every transition is moved up by 2.05 eV, which makes the least direct gap 3.28 eV, as in HSE06. That is also its band gap.", "The transition across r²SCAN+rVV10's least direct gap, at M, is forbidden or nearly so: its Kane energy 2|p|²/m is under 0.01 eV. The first transition at that point whose mean Kane energy is 1 eV or more lies 2.70 eV higher.", "Direct absorption that is under 1 per μm, but can still matter in a thick piece, begins at the least direct gap of 3.28 eV.", "The polarisations' onsets lie close together: their spread, from where one reaches 1 per μm to where all do, is 0.04 eV.", "Up to 10 eV, the mean ε₂, smoothed by 0.1 eV, has peaks of 0.22 at 4.8 eV and 5.8 at 7.8 eV.", "The shift exceeds the gap that it corrects, so the strength of the absorption near the edge is uncertain. Where that absorption is strong, the index is uncertain too, even at long wavelengths. In a magnet one shift for all transitions is crude, and those within an ion's own shell, which colour many such crystals, are missing. With Tl and Pa, spin–orbit coupling could lower the edge by anything from almost nothing to about 1.2 eV, and no value from this spectrum is corrected for that. If p, d or f levels of Tl and Pa form a band edge, spin–orbit coupling mixes them, which can brighten a weak or forbidden transition, though not one that parity forbids. r²SCAN+rVV10 misplaces the f levels of Pa, so the transitions from or to them are unreliable.", "The remaining notes are on the crystal's structure and ground state.", "The ground state's moments on protactinium are the spins alone, without the orbital moments that spin–orbit coupling brings. The real moments on protactinium, and their order, may be quite different, or they may vanish.", "The magnetic order is undecided, since the lowest states are too close to rank with confidence. The spins lie 7.8 Å or more apart and hardly couple, so they would be paramagnetic at all but the lowest temperatures."]}, "run_times": {"this_property": ["HSE06 single point with band energies (18 atoms, 12 k-points, bands at 4 k-points, spin-polarised): 7.8 min on 16 vCPUs (Intel Xeon).", "HSE06 single point with band energies (18 atoms, 12 k-points, bands at 4 k-points, spin-polarised): 5.7 min on 32 vCPUs (Intel Xeon).", "PBEsol+U single point, 2 runs (18 atoms, 3 k-points, spin-polarised): 21 s each on 4 vCPUs (Intel Xeon).", "PBEsol+U search for the lowest filling of the orbitals (18 atoms, 3 k-points, spin-polarised, light settings): 17 s on 4 vCPUs (Intel Xeon).", "r²SCAN+rVV10 single point with independent-particle optics, 2 runs (18 atoms, 75 k-points, spin-polarised): 88 s (1 k-point for the optics, 56 empty bands) and 17 min (144 empty bands, k·p interpolation between the k-points) on 16 vCPUs (Intel Xeon).", "Together these used 10 vCPU-hours."]}}